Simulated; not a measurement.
{"formula": "Cu2SiTe3", "space_group": "Cc", "property": "lattice thermal conductivity", "of": {"temperature_K": 300}, "method": {"name": "the phonons' Boltzmann equation with three-phonon, four-phonon and isotope scattering, and wave-like tunnelling between branches, on forces from r²SCAN+rVV10", "program": "The DFT code, phono3py 4.13 and FourPhonon 1.3, with our own scripts for the force constants", "known_error": "In our test of r²SCAN near 300 K on 44 crystals that are bonded in three dimensions, it lay typically 13% above single crystals' measured values and 50% above polycrystals', and one in ten was off by a factor of 2."}, "notes": ["The crystal is taken as perfectly ordered, and any mixing of its elements on one kind of site, as in a solid solution, would usually lower the conductivity, and greatly if their masses differ widely.", "The conductivity is a mean over directions, for the perfect lattice as it is at 0 K, whether or not that survives to this temperature.", "The force constants were fitted to the forces in 142 randomly displaced supercells, with Born charges found by perturbation theory with r²SCAN.", "The strongest bonds set the cubic forces' share, which says little of a loosely held atom.", "The carriers' medians are weighted by the heat that each mode carries, and that of the free path needn't be the product of the other two. These medians follow whichever modes still carry the heat, so more scattering can raise them.", "Branches are counted from the lowest at each wavevector.", "The phonons' mesh has 810 wavevectors, and a listed mode's share of the heat is that of all its equivalent wavevectors together. The modes nearest Γ also stand for the longer waves that the mesh misses, so their shares, and those of the lowest frequencies, depend on the mesh.", "Tunnelling between branches is in the conductivity, and is left out of the shares of the heat and of the medians.", "This cell is nearly made up of copies of a smaller one, whose branches it folds together, so tunnelling's share isn't settled. In our test, on structures that a learned potential relaxed and with its forces, practically pure MgO, Si and AlN in cells of 16 to 64 atoms got 11 to 25% less conductivity than in their own cells, and up to 22% of it counted as tunnelling, against under 1%.", "An element's sites are numbered in the order in which the structure lists them.", "Wavevectors q are in the reciprocal axes of the conventional cell.", "The values leave out spin–orbit coupling.", "The remaining notes are on the crystal's structure and ground state.", "The ground state's two gaps alone don't show whether spin–orbit coupling has inverted the bands.", "r²SCAN+rVV10 puts Cu's and Ag's filled d levels too high, so such a compound's gap is typically 0.6 to 1.1 eV too narrow, and can close.", "With spin–orbit coupling a gap in r²SCAN+rVV10 is usually too narrow, unless the bands are inverted, so it needn't be nearer the real one than the gap without."], "caution": "The crystal's structure or ground state is in some doubt; see the notes after the results.", "values": {"conductivity_W_per_m_K": 7.0, "conductivity_by_axis_W_per_m_K": {"a": 7.2, "b": 6.8, "c": 7.0}, "isotopically_pure_conductivity_W_per_m_K": 7.1, "conductivity_in_100_nm_grains_W_per_m_K": 3.1, "conductivity_by_axis_within_one_100_nm_grain_W_per_m_K": {"a": 3.3, "b": 3.0, "c": 3.0}, "frequency_below_which_heat_is_carried_in_100_nm_grains_cm-1": {"50%": 46, "90%": 100}, "percent_of_heat_by_the_lowest_three_branches_in_100_nm_grains": 56, "lattice_thermal_diffusivity_mm2_per_s": 4.6, "isochoric_heat_capacity_MJ_per_m3_K": 1.53, "heat_carriers": {"median_free_path_nm": 150, "median_speed_km_per_s": 2.1, "median_lifetime_ps": 65, "percent_of_heat_capacity_that_carries_half_the_heat": 0.56}, "frequency_below_which_heat_is_carried_cm-1": {"50%": 31, "90%": 79}, "percent_of_heat_by_frequency_cm-1": {"0 to 20": 23, "20 to 30": 24, "30 to 40": 19, "40 to 50": 13, "50 to 60": 5, "60 to 70": 4, "70 to 80": 3, "80 to 90": 3, "90 to 100": 3, "over 100": 5}, "percent_of_heat_by_branch": {"1": 30, "2": 27, "3": 20, "4": 2, "5": 2, "6": 2, "7 to 36": 16}, "modes_that_carry_the_most_heat": [{"branch": 3, "at": "q = (0, 1/5, 0)", "equivalent_wavevectors": 2, "frequency_cm-1": 23, "speed_km_per_s": 4.2, "lifetime_ps": 180, "percent_of_heat": 2.8}, {"branch": 3, "at": "q = (0, 0, 1/9)", "equivalent_wavevectors": 2, "frequency_cm-1": 24, "speed_km_per_s": 4.2, "lifetime_ps": 160, "percent_of_heat": 2.5}, {"branch": 1, "at": "q = (1/9, 1/5, 0)", "equivalent_wavevectors": 4, "frequency_cm-1": 15, "speed_km_per_s": 2.4, "lifetime_ps": 260, "percent_of_heat": 2.3}, {"branch": 3, "at": "q = (0, 1/5, 1/9)", "equivalent_wavevectors": 4, "frequency_cm-1": 31, "speed_km_per_s": 3.9, "lifetime_ps": 98, "percent_of_heat": 2.3}, {"branch": 3, "at": "q = (1/9, 0, −1/9)", "equivalent_wavevectors": 2, "frequency_cm-1": 24, "speed_km_per_s": 3.8, "lifetime_ps": 180, "percent_of_heat": 2.2}, {"branch": 2, "at": "q = (0, 1/5, 0)", "equivalent_wavevectors": 2, "frequency_cm-1": 14, "speed_km_per_s": 2.5, "lifetime_ps": 360, "percent_of_heat": 2.1}, {"branch": 1, "at": "q = (0, 1/5, 1/9)", "equivalent_wavevectors": 4, "frequency_cm-1": 16, "speed_km_per_s": 2.5, "lifetime_ps": 210, "percent_of_heat": 2.0}, {"branch": 3, "at": "q = (1/9, 1/5, 0)", "equivalent_wavevectors": 4, "frequency_cm-1": 31, "speed_km_per_s": 4.0, "lifetime_ps": 79, "percent_of_heat": 1.9}], "heat_capacity_weighted_anharmonic_linewidth_percent_of_frequency": 1.2, "cubic_forces_at_classical_thermal_displacements_percent_of_harmonic": 22, "four_phonon_percent_of_heat_carrying_phonons_scattering": 13, "tunnelling_percent_of_conductivity": null}, "structure": {"cell": {"a": 7.191, "b": 12.532, "c": 7.208, "beta": 108.97}, "sites": [["Cu", "4a", 0, 0.0851, 0], ["Cu", "4a", 0.0127, 0.2534, 0.5045], ["Si", "4a", 0.0219, 0.415, 0.0201], ["Te", "4a", 0.3799, 0.084, 0.1345], ["Te", "4a", 0.3858, 0.2481, 0.6329], ["Te", "4a", 0.391, 0.4151, 0.1265]], "relaxed_in": "r²SCAN+rVV10", "starting_structure": "a calculated one from the Materials Project"}, "ground_state": {"method": "r²SCAN+rVV10", "program": "dft", "energy_above_hull_meV_per_atom": 21, "magnetic_order": "none"}, "notes_on_the_results": {"notes": ["The conductivity would be 16% higher without four-phonon scattering, and 1% lower in the relaxation-time approximation.", "Our own correction for the longest sound waves, which phono3py's mesh samples poorly, gives 15% of the conductivity.", "The grains' walls are taken to scatter every phonon. The conductivity in grains includes 0.12 W/(m K) of tunnelling, which was calculated again with the walls' scattering added to the modes' widths. The values by axis within one grain include tunnelling.", "By the fitted force constants, the lowest optical mode at Γ is 44 cm⁻¹, moving the atoms mostly along a, with 64% of its kinetic energy on Te (24% on Te2 and 23% on Te1) and 34% on Cu (18% on Cu2 and 16% on Cu1); and the lowest mode of the waves that double the cell, at q = (0, 0, 1/2), is 35 cm⁻¹, with 67% of its kinetic energy on Te (25% on Te1 and 23% on Te3) and 29% on Cu (15% on Cu2 and 14% on Cu1). Under 40 cm⁻¹ the fit can be off by tens of cm⁻¹, and can hide a weak instability. A mode can be low because its atoms are heavy, so these shares needn't show which atom is held most loosely.", "A separate calculation of its harmonic spectrum, by frozen waves, found no imaginary mode at its own wavevectors.", "The remaining notes are on the crystal's structure and ground state.", "Only estimates put some other structures of this formula higher, so one may still be lower. They rest on stored DFT results in the DFT code's r²SCAN, shifted by a fit to the scale of the DFT code's r²SCAN+rVV10. Only the shift depends on structures that a learned potential relaxed."]}, "run_times": {"this_property": ["Drawing of randomly displaced supercells: 1 s on 4 vCPUs (AMD EPYC).", "r²SCAN+rVV10 single point, 36 runs: from 18 s (36 atoms, 24 k-points) to 2.7 min (60 atoms, 24 k-points) on 16 vCPUs, summing to 32 min.", "r²SCAN+rVV10 single point, 89 runs: from 46 s (36 atoms, 24 k-points) to 11 min (60 atoms, 18 k-points) on 4 vCPUs, summing to 3.4 h.", "r²SCAN+rVV10 single point, 21 runs: from 3 s (36 atoms, 24 k-points) to 5 s (60 atoms, 32 k-points) on one H100 GPU, summing to 83 s.", "r²SCAN DFPT permittivity and Born charges with their ground state (12 atoms, 135 k-points, further k-points of its own for the field's response): 14 min on 4 vCPUs (Intel Xeon 6975P-C).", "phono3py and FourPhonon, phonon Boltzmann transport with three-phonon scattering and randomly sampled four-phonon processes, after a fit of force constants to given forces (12 atoms, 810 three-phonon q-points): 9.0 min on 16 vCPUs (Intel Xeon).", "Together these used 25 vCPU-hours and 83 s of an H100."]}}